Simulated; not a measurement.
{"formula": "RhSb3", "space_group": "Im-3", "property": "orbital make-up of the electronic states", "method": {"name": "r²SCAN, with Löwdin's projections of the states", "program": "our DFT code", "known_error": "In our tests on 61 crystals, our DFT code and VASP agreed within 0.05 eV on a centre and 1 point on a share nine times in ten, but another choice of orbitals often changes a share by 10 to 60% of itself, and typically moves a centre by 0.1 eV, or by 0.3 for an early metal's d and 0.7 for a metal's p."}, "notes": ["Our DFT code projects the states on free atoms' orbitals, made orthogonal by Löwdin's method, and our own script averages over energy, so counts and shares are approximate.", "A shell's centre is the mean energy of the middle 80% of its filled states, over all its element's atoms, and its marks are the means around their 10% and 90% points. Its count includes its share of the bonds, so a formally empty shell has one too.", "Energies are from the Fermi level, and states are counted down to −12 eV, or −17 for Sb 5s and Sb 5p. A shell may have gaps between its marks, so its centre is a mean and needn't be a level. Weight in a distant band can pull a mark far out, and the centre too.", "Densities of states are of both spins, and are converged to about 5%, except beside narrow peaks and in dips. Those at the Fermi level are averaged over about 0.1 eV, so beside a steep edge they take in its tail.", "The rest of the states lies in shells that aren't named, such as most elements' outer s, or in no orbital, as between the atoms. Most metals' empty p shells aren't projected on, so their neighbours' counts and shares take in part of that weight.", "These states are calculated without spin–orbit coupling, which would split Sb 5p."], "caution": "The crystal's structure or ground state is in some doubt; see the notes after the results.", "values": {"filled_shells": {"Rh 4d": {"electrons_per_atom": 8.4, "centre_eV": -3.47, "lower_mark_eV": -5.4, "upper_mark_eV": -2.1}, "Sb 5s": {"electrons_per_atom": 1.7, "centre_eV": -9.93, "lower_mark_eV": -12.1, "upper_mark_eV": -5.6}, "Sb 5p": {"electrons_per_atom": 3.2, "centre_eV": -3.63, "lower_mark_eV": -7.5, "upper_mark_eV": -1.4}}, "states_at_the_fermi_level_per_eV_per_atom": 0.003, "mean_states_per_eV_per_atom_in_ranges_from_the_fermi_level": {"−1.5 to 0 eV": 0.24, "−0.3 to 0 eV": 0.001, "0 to 0.3 eV": 0.19, "0 to 1.5 eV": 0.48}, "shares_at_the_fermi_level_percent": {"Rh 4d": 39, "Sb 5p": 34, "Sb 5s": 22, "the rest": 5}, "states_at_the_fermi_level_per_eV_per_atom_of_its_element": {"Rh 4d": 0.004, "Sb 5s": 0.001, "Sb 5p": 0.001}}, "structure": {"cell": {"a": 9.311}, "sites": [["Rh", "8c", 0.25, 0.25, 0.25], ["Sb", "24g", 0, 0.1543, 0.3397]], "relaxed_in": "r²SCAN", "starting_structure": "a measured one from the Crystallography Open Database"}, "ground_state": {"method": "r²SCAN", "program": "our DFT code", "energy_above_hull_meV_per_atom": 0, "magnetic_order": "none"}, "notes_on_the_results": {"notes": ["Within 1.5 eV of the Fermi level the density of states, per eV and atom and averaged over about 0.1 eV, is highest (0.74) at the lower end of that range. Unaveraged, it is under 0.002, as in a gap or a very light band, from about −0.24 to +0.01 eV.", "The remaining notes are on the crystal's structure and ground state.", "The ground state's bands, in r²SCAN, touch or overlap only slightly, and that functional can close a real gap."]}, "run_times": {"this_property": ["Our DFT code, r²SCAN single point with density of states (16 atoms, 6×6×6 k-mesh, 10×10×10 k-mesh for the density of states): 26 s on 16 vCPUs (AMD EPYC)."]}}